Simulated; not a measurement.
{"formula": "GaAlS2", "space_group": "C2/c", "property": "refractive index and optical absorption", "method": {"name": "r²SCAN+rVV10 by independent particles, moved to HSE06's gap, without excitons, local fields, phonons or spin–orbit coupling", "program": "dft", "known_error": "In our tests on 54 crystals with direct gaps over 1.2 eV, it missed the refractive index measured below the gap by 3% on average, while Abbe numbers were about a quarter too high, and absorption near the edge was often only half the measured."}, "notes": ["The onsets share the error of HSE06's gap. In our tests on 150 semiconductors to which it gave 1 to 4 eV, HSE06 missed the measured gap by 0.3 eV on average, and was up to about 1 eV too narrow in ionic ones.", "Coordinates of k are in the reciprocal axes of the conventional cell.", "The remaining notes are on the crystal's structure and ground state.", "The gap in r²SCAN+rVV10 is typically 20 to 30% too narrow, by our tests."], "structure": {"cell": {"a": 10.19, "b": 10.143, "c": 14.58, "beta": 98.09}, "sites": [["Ga", "8f", 0.0732, 0.2166, 0.384], ["Ga", "8f", 0.2341, 0.111, 0.8806], ["Al", "8f", 0.1026, 0.1981, 0.6603], ["Al", "8f", 0.1423, 0.4471, 0.8409], ["S", "4e", 0, 0.4249, 0.25], ["S", "4e", 0, 0.9387, 0.25], ["S", "8f", 0.0519, 0.3083, 0.9354], ["S", "8f", 0.2275, 0.0894, 0.5691], ["S", "8f", 0.2457, 0.1838, 0.2458]], "relaxed_in": "r²SCAN+rVV10", "starting_structure": "a calculated one from the Alexandria database"}, "values": {"refractive_index_at_long_wavelengths": 2.46, "electronic_permittivity": 6.05, "refractive_index_at_589_nm": 2.64, "refractive_index_at_589_nm_by_polarisation": {"at 19° from a": 2.61, "along b": 2.61, "at 27° from c": 2.69}, "birefringence_at_long_wavelengths": 0.066, "birefringence_at_589_nm": 0.084, "abbe_number": null, "onset_of_direct_absorption_at_1_per_μm_eV": 2.95, "onset_above_band_gap_eV": 0.67, "onset_of_direct_absorption_at_10_per_μm_eV": 3.52, "direct_absorption_at_589_nm_per_μm": 0, "efficiency_of_an_ideal_solar_cell_0.5_μm_thick_by_direct_absorption_percent": 6.3}, "ground_state": {"method": "r²SCAN+rVV10", "program": "dft", "energy_above_hull_meV_per_atom": 167, "magnetic_order": "none"}, "notes_on_the_results": {"notes": ["Every transition is moved up by 0.40 eV, which makes the least direct gap 2.35 eV, as in HSE06. The band gap in HSE06 is 2.28 eV, and without phonons nothing is absorbed between the two.", "The transition across r²SCAN+rVV10's least direct gap, at a point near k = (0, 0.22, 0), is weak: its Kane energy 2|p|²/m is 0.06 eV, as a mean over polarisations. The first transition at that point whose mean Kane energy is 1 eV or more lies 0.90 eV higher.", "Direct absorption that is under 1 per μm, but can still matter in a thick piece, begins at the least direct gap of 2.35 eV.", "Some polarisation reaches 1 per μm at 2.86 eV, and at 3.05 eV all of them do, a spread of 0.19 eV. The first polarisation lies along b and the last at 21° from a, 90° apart.", "Up to 9 eV, the mean ε₂, smoothed by 0.1 eV, has a peak of 10 at 5.4 eV.", "The mean index rises by 0.1630 from 656 to 486 nm, for an Abbe number of 10.0, which doesn't count, since the crystal absorbs at or near those wavelengths.", "Sunlight (AM1.5G) offers 9.3 mA/cm² above the band gap of 2.28 eV, of which a film 500 nm thick on a mirror, with no reflection at its front, absorbs 3.5 by direct transitions. With only the radiative loss of a perfect absorber with that gap, a film's efficiency would be 6.3%."]}, "run_times": {"this_property": ["HSE06 single point with band energies (32 atoms, 16 k-points, bands at 4 k-points): 31 s on 32 vCPUs (AMD EPYC).", "r²SCAN+rVV10 single point with independent-particle optics (32 atoms, 24 k-points, 12-point k-mesh for the optics, 250 bands, k·p interpolation between the k-points): 44 s on 16 vCPUs (AMD EPYC).", "r²SCAN+rVV10 single point with independent-particle optics (32 atoms, 24 k-points, 1 k-point for the optics, 54 empty bands): 32 s on 16 vCPUs (AMD EPYC).", "Together these used 37 vCPU-minutes."]}}